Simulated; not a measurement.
{"formula": "Zr2FePdBi2", "space_group": "I-42d", "property": "surface energy and band edges", "of": {"face": "(0 0 1)", "terminations": ["Fe (out of FePd), with Zr2Bi2 at 1.57 Å beneath it as cut", "Pd (out of FePd), with Zr2Bi2 at 1.57 Å beneath it as cut"]}, "method": {"name": "r²SCAN on a slab, with HSE06 for the band edges that are marked so", "program": "dft", "known_error": "We haven't tested such a face's values against measurement."}, "notes": ["The slab has no spin, so any moment that Fe would take up at the face is left out.", "The surface stress is rough: in our test on one face of a metal, it went from 0.8 to 1.9 N/m with the mesh and the thickness.", "The cut shares one plane's atoms unevenly between the two sides, and a face that ends in a whole plane can have very different values.", "The slab's two sides differ, so its energy and stress are their means, and any pair of numbers is in the order of the terminations.", "The slab is bare and stoichiometric. A learned potential (PET-OMat) chose its cut and starting positions, from which r²SCAN relaxed it, with its middle held. A reconstruction may have been missed.", "The remaining notes are on the crystal's structure and ground state.", "r²SCAN puts the magnetic metals Cr, Fe and Co too low in energy beside many of their compounds, so one that has been made can seem unstable, most of all where that element is among its competing phases."], "caution": "Some of these results are doubtful; see the notes after them.", "structure": {"cell": {"a": 6.357, "c": 12.594}, "sites": [["Zr", "8d", 0.2371, 0.25, 0.125], ["Fe", "4a", 0, 0, 0], ["Pd", "4b", 0, 0, 0.5], ["Bi", "8d", 0.7626, 0.25, 0.125]], "relaxed_in": "r²SCAN", "starting_structure": "a calculated one from the Open Quantum Materials Database", "slab": {"atoms": 36, "thickness_A": 18.9, "surface_cell": {"a": 6.36, "b": 6.36, "gamma": 90.0}}}, "values": {"mean_surface_energy_J_per_m2": 1.47, "ionisation_energy_eV": null, "electron_affinity_eV": null, "mean_tensile_surface_stress_averaged_over_directions_N_per_m": 0.8, "outer_atoms_move_out_from_slab_middle_A": [{"Fe": -0.47}, {"Pd": -0.25}]}, "ground_state": {"method": "r²SCAN", "program": "dft", "energy_above_hull_meV_per_atom": 54, "magnetic_order": "none"}, "notes_on_the_results": {"notes": ["Once relaxed, the slab seems to have an electric field inside, which tilts its levels from one face to the other. So its levels are unreliable, and aren't given as values.", "The slab has no gap, because its faces have states of their own or charge passes between them. Moments or a larger reconstruction could open a gap and lower the energy.", "The cut breaks 9.9 Zr–Bi (3.15 Å), 4.9 Fe–Bi (2.70 Å), 4.9 Pd–Bi (2.79 Å), 4.9 Zr–Fe (2.70 Å) and 4.9 Zr–Pd (2.79 Å) bonds per nm², for the two new faces together.", "The values leave out spin–orbit coupling, which takes the crystal's gap from 0.78 to 0.76 eV, and can move both band edges.", "Another cut of this face gives 1.56 J/m², as the mean of its two sides.", "The remaining notes are on the crystal's structure and ground state.", "Spin–orbit coupling narrows the gap in r²SCAN little, if at all. In our tests on such compounds of Pb, Bi or Po, that gap was typically 20 to 30% narrower than HSE06's, which may itself be too wide."]}, "run_times": {"this_property": ["The learned potential PET-OMat, first guess at the structure, which DFT may not use (12 atoms): 7 s on 4 vCPUs (AMD EPYC).", "The learned potential PET-OMat, screening and relaxations of candidate slabs, 4 runs (at most 128 atoms): from 31 s (1 face) to 4.0 min (12 faces) on 16 vCPUs (AMD EPYC), summing to 6.7 min.", "r²SCAN relaxation in a fixed cell, 16 runs (cell with vacuum): from 25 s (24 atoms, 16 k-points, 6 steps) to 8.0 min (72 atoms, 20 k-points, 5 steps) on 16 vCPUs, summing to 35 min.", "r²SCAN single point, 28 runs: from 24 s (24 atoms, 12 k-points, cell with vacuum) to 9.8 min (72 atoms, 35 k-points, cell with vacuum) on 16 vCPUs, summing to 68 min.", "r²SCAN single point, 6 runs: from 48 s (12 atoms, 128 k-points) to 2.0 min (24 atoms, 16 k-points, cell with vacuum) on 4 vCPUs (Intel Xeon), summing to 8.9 min.", "r²SCAN single point with band energies, 3 runs (cell with vacuum): from 3.1 min (72 atoms, 10 k-points, bands at 14 k-points) to 8.1 min (72 atoms, 35 k-points, bands at 17 k-points) on 16 vCPUs (Intel Xeon), summing to 16 min.", "r²SCAN single point with band energies (12 atoms, 75 k-points, bands at 1 k-point): 28 s on 4 vCPUs (Intel Xeon).", "HSE06 single point with band energies (12 atoms, 75 k-points, bands at 3 k-points): 66 s on 16 vCPUs (Intel Xeon).", "HSE06 single point, 6 runs (cell with vacuum): from 3.9 min (24 atoms, 16 k-points) to 9.5 min (48 atoms, 6 k-points) on 16 vCPUs (Intel Xeon), summing to 40 min.", "Together these used 45 vCPU-hours.", "These runs were for 6 cuts of its faces together."]}}